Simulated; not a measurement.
{"formula": "NaBiHgF6", "space_group": "P3", "property": "orbital make-up of the electronic states", "method": {"name": "r²SCAN, with Löwdin's projections of the states", "program": "our DFT code", "known_error": "In our tests on 61 crystals, our DFT code and VASP agreed within 0.05 eV on a centre and 1 point on a share nine times in ten, but another choice of orbitals often changes a share by 10 to 60% of itself, and typically moves a centre by 0.1 eV, or by 0.3 for an early metal's d and 0.7 for a metal's p."}, "notes": ["Our DFT code projects the states on free atoms' orbitals, made orthogonal by Löwdin's method, and our own script averages over energy, so counts and shares are approximate.", "A shell's centre is the mean energy of the middle 80% of its filled states, over all its element's atoms, and its marks are the means around their 10% and 90% points. Its count includes its share of the bonds, so a formally empty shell has one too.", "What a shell has below the lowest energy that is counted, as in the 2s bands of N, O and F, is left out, so its count can be short.", "Energies are from the valence-band top, and states are counted down to −12 eV, or −17 for Bi 6s and Hg 5d. A shell may have gaps between its marks, so its centre is a mean and needn't be a level. Weight in a distant band can pull a mark far out, and the centre too.", "The shares of the highest filled and the lowest empty state are means over any states that are degenerate with them. Those within 0.3 eV can differ, since a flatter band nearby can outweigh that state.", "These states are calculated without spin–orbit coupling, which would split Bi 6p and Hg 5d."], "caution": "Some of these results are doubtful; see the notes after them.", "structure": {"cell": {"a": 6.052, "c": 3.697}, "sites": [["Na", "1a", 0, 0, 0], ["Bi", "1b", "1/3", "2/3", 0.307], ["Hg", "1c", "2/3", "1/3", 0.7861], ["F", "3d", 0.0869, 0.393, 0.7943], ["F", "3d", 0.3765, 0.3016, 0.2894]], "relaxed_in": "r²SCAN", "starting_structure": "a calculated one, made by putting other elements into a structure from the Materials Project or the Crystallography Open Database and relaxing it with the learned potential PET-OMat"}, "values": {"filled_shells": {"Bi 6s": {"electrons_per_atom": 1.9, "centre_eV": -7.05, "lower_mark_eV": -8.9, "upper_mark_eV": -0.3}, "Bi 6p": {"electrons_per_atom": 0.9, "centre_eV": -3.9, "lower_mark_eV": -5.0, "upper_mark_eV": -2.7}, "Hg 5d": {"electrons_per_atom": 9.9, "centre_eV": -3.8, "lower_mark_eV": -4.9, "upper_mark_eV": -1.3}, "F 2p": {"electrons_per_atom": 5.7, "centre_eV": -2.52, "lower_mark_eV": -4.6, "upper_mark_eV": -1.1}}, "shares_within_0.3_eV_of_the_valence_band_top_percent": {"F 2p": 73, "Bi 6s": 25, "Hg 5d": 1, "the rest": 1}, "shares_within_0.3_eV_of_the_conduction_band_bottom_percent": {"F 2p": 23, "Bi 6p": 7, "Bi 6s": 2, "the rest": 69}, "shares_of_the_highest_filled_state_percent": {"F 2p": 74, "Bi 6s": 25}, "shares_of_the_lowest_empty_state_percent": {"F 2p": 21, "Bi 6s": 5, "the rest": 73}}, "ground_state": {"method": "r²SCAN", "program": "our DFT code", "energy_above_hull_meV_per_atom": 0, "magnetic_order": "none"}, "notes_on_the_results": {"notes": ["The rest of the states lies in shells that aren't named, such as most elements' outer s, or in no orbital, as between the atoms. At the conduction-band bottom it is so large that the named shells are a poor description. Most metals' empty p shells aren't projected on, so their neighbours' counts and shares take in part of that weight.", "The remaining notes are on the crystal's structure and ground state.", "Spin–orbit coupling narrows the gap in r²SCAN little, if at all. In our tests on such compounds of Pb, Bi or Po, that gap was typically 20 to 30% narrower than HSE06's, which may itself be too wide."]}, "run_times": {"this_property": ["Our DFT code, r²SCAN single point with density of states (9 atoms, 175 k-points, 1,815-point k-mesh for the density of states): 47 s on 16 vCPUs (Intel Xeon)."]}}